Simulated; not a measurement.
{"formula": "Ca2RhZrO6", "space_group": "P2_1/c", "property": "magnetic ground state among collinear orders", "method": {"name": "r²SCAN", "program": "dft", "known_error": "On insulators without a U in our tests, it told rightly whether a magnet has a net moment or is an antiferromagnet in 124 of 135, missed measured ordered moments by 0.4 μB on average, and gave an order to 9 of 22 that really have none. Its competing phases and elements may have used one too. Put on one zero, their energies agreed within 0.13 meV per atom in nine of ten, but about one magnetic run in fifty ended in another state."}, "notes": ["The moments are spins alone, and a site's is that within a sphere whose radius is about 0.4 of its atom's shortest bond. That holds only a third to three quarters of a 4d or 5d ion's spin.", "A label such as O1 counts that element's sites, in the structure's order."], "caution": "Some of these results are doubtful; see the notes after them.", "values": {"magnetic_order": "ferromagnetic", "kind_of_order_is_decided_in_this_method": true, "net_moment_μB_per_formula_unit": 1.0, "magnetisation_T": 0.096, "site_moments_μB": {"Rh": 0.52, "O1": 0.07, "O3": 0.09}, "list_of_orders": [{"order": "parallel spins", "energy_meV_per_magnetic_atom": 0}, {"order": "spins opposed in all of the Rh–Rh pairs at 5.49 Å, none at 5.53 Å and none at 5.65 Å", "energy_meV_per_magnetic_atom": 9.0}, {"order": "spins opposed in half of the Rh–Rh pairs at 5.49 Å, 1/4 at 5.53 Å and half at 5.65 Å", "energy_meV_per_magnetic_atom": 10.4}, {"order": "spins opposed in none of the Rh–Rh pairs at 5.49 Å, half at 5.53 Å and none at 5.65 Å", "energy_meV_per_magnetic_atom": 10.5}]}, "structure": {"cell": {"a": 5.493, "b": 5.648, "c": 9.513, "beta": 124.97}, "sites": [["Ca", "4e", 0.2333, 0.0525, 0.7493], ["Rh", "2a", 0, 0, 0], ["Zr", "2d", 0.5, 0, 0.5], ["O", "4e", 0.1444, 0.211, 0.4496], ["O", "4e", 0.2415, 0.7037, 0.4475], ["O", "4e", 0.3389, 0.0298, 0.2427]], "relaxed_in": "r²SCAN", "starting_structure": "a calculated one from the Alexandria database"}, "ground_state": {"method": "r²SCAN", "program": "dft", "energy_above_hull_meV_per_atom": 34}, "notes_on_the_results": {"notes": ["By their coarse meshes of k-points, the list's energies can be several meV off.", "This is the lowest state found from 12 collinear starts. The list's distances and energies, per Rh, are from rougher runs with fewer k-points, on the structure relaxed from parallel spins. With the full k-points, and relaxed only where that promised a gain, the best other state lies 9.2 meV per Rh higher. The list leaves out further states, from +11.7 up.", "Without a U, the gap in r²SCAN of a compound with moments on an open d shell can be several times too narrow.", "The ground state leaves out spin–orbit coupling, which is strong on Rh, and can change or remove the moments, and with them the order and any gap."]}}